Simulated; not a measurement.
{"step": "Mo(NH2)I4* → Mo(NH2)I3* + I*", "face": "β-Mo₂N(001)", "about": "Part of a network of reactions for the thermal atomic layer deposition of Mo2N on itself. The slab was cut from the crystal at rev-vdW-DF2's lattice (a = 4.244, c = 7.987 Å), and is 10.3 Å thick, with its lowest 67% of atoms held and Mo and N outermost. In rev-vdW-DF2 it had the lowest surface energy of 12 endings with the film's own formula, of 8 low-index faces that aren't polar, each in its smallest cell. In rev-vdW-DF2's tests of this slab with Cl, CO and an adatom, a finer k-mesh than the energies' moved an energy of adsorption by up to 0.03 eV (1.3%), a wider cell (where the site was the same) by 0.01 eV (0.4%), and more held layers by 0.01 eV (0.6%), where the percentages are of those energies' mean size. In rev-vdW-DF2 3.5% of the bulk crystal's phonon modes are imaginary, down to 125i cm⁻¹, so it may distort, though this slab didn't. By that functional's static energies this ending would take up more N wherever the film is stable, so a lone fragment here binds to a face that would probably be partly covered. Vibrations are taken on a rigid slab, so by the reduced mass the stretch of a bond to one of its N, other than H's, can be a quarter or more too low. The film is taken to be this form of the crystal, though it may grow in another, or be amorphous.", "method": "Plane-wave PAW DFT in our DFT code. rev-vdW-DF2 made the structures and vibrations, from starts that learned potentials proposed, and r²SCAN+rVV10, optB88-vdW and RPBE are single points on those structures. optB88-vdW is close kin to rev-vdW-DF2, so their agreement shows little, and RPBE has no dispersion, so it binds large fragments too weakly. A star marks what is adsorbed. Each fragment is alone in its cell on a clean face, where a film that grows is crowded and rough. Energies are electronic, with no zero-point energy unless they say so. The slab is Mo72N36, with its lowest 72 atoms held, in a cell of 1.08 nm² by 27.5 Å, with a dipole correction. Its k-mesh is 2×2 shifted for structures and 3×3 shifted for energies, which are extrapolated from a Gaussian smearing of 0.2 eV. Each energy had a search for lower electronic states. rev-vdW-DF2's also tested for a magnet, and the other methods have spin only where it found one. Wavenumbers are with the slab held still, so by the reduced mass the stretch of a bond to one of its atoms is too low, by up to about half where that atom is much the lighter. Reactants and products are each at their lowest found, and apart, from runs that aren't among those timed here. Atoms count as bonded within 1.22 times the sum of their covalent radii plus 0.1 Å, and hollows of different stacking aren't told apart.", "search": "The learned potential PET-MAD began 18 scans and 40 guesses with the bonds half made, and refined the lowest, which it also tried at 24 other places. Another learned potential climbed from 32 copies of the lowest tops. DFT tried 2 of the lowest paths, and a lower one may exist. Moves between sites and conformers are taken to be faster than the step. One calculator jumped between all these structures, which is the likely cause of any warning on its trajectory's energy.", "known_errors": ["Against 15 barriers of small molecules on Ru, Rh, Ir and NiAl, derived from measurements (three are those of functionals that match molecular beams, one of them RPBE), the mean absolute error was 0.41 eV (46% of the mean size) in rev-vdW-DF2, 0.50 (55%) in r²SCAN+rVV10, 0.35 (39%) in optB88-vdW and 0.16 (18%) in RPBE. On average rev-vdW-DF2 put the 7 from the gas 0.56 eV (77%) too low, the 5 splittings on the surface 0.29 eV (31%) too low and the 3 recombinations 0.28 eV (22%) too high. In rev-vdW-DF2, 29 differences between them of over 0.2 eV (0.87 on average) were 58% off, and 86% had the right sign. So rev-vdW-DF2 missed our pass mark (0.2 eV and 25%, with differences under 50% off and 85% right in sign). RPBE met it. Trends between faces are barely tested. No measured case had a halogen, a precursor or a large ligand, or was on Mo or a silicide.", "In all 26 whole reactions that were checked against tabulated enthalpies (of metal halides, carbonyls and RuO₄), all four methods put the way from the gaseous precursor to the film too far uphill, by a mean 1.6 to 1.9 eV a molecule (47% to 57% of the mean size). Their spread doesn't show this error, and how it's shared among the steps is unknown.", "A random 162 steps were searched again on PET-MAD alone, about three times as hard and from another seed. In rev-vdW-DF2 its top was over 0.1 eV lower (about 14% of a typical barrier) in 24, and that much higher in 11. Only 10 of the lower ones were converged saddles that lead to the products, and those were at most 0.5 eV lower.", "As a test of the program alone, VASP made r²SCAN+rVV10 single points on the same structures for 1099 steps of smaller fragments without spin. Its barriers differed from our DFT code's by a mean 0.004 eV (0.6% of their mean size), and by at most 0.03."], "outcome": "On the lowest proposed path DFT found no saddle, and its start relaxed straight to the products. The top is no stationary point: DFT relaxed it with its reacting coordinates held where PET-MAD's path was highest, and with springs on any other bond within the adsorbate that was about to part.", "top_above_the_reactants_eV": {"rev-vdW-DF2": 0.11, "r²SCAN+rVV10": -0.1, "optB88-vdW": 0.07, "RPBE": -0.11, "range": "0.22 eV, of values near zero (0.21 eV without RPBE)"}, "reaction_energy_eV": {"rev-vdW-DF2": -1.2, "r²SCAN+rVV10": -1.32, "optB88-vdW": -1.2, "RPBE": -0.98, "range": "0.34 eV, 29% of their mean size (0.12 eV without RPBE)", "signs": "agree"}, "rates": {"about": "By transition-state theory, at kT/h over the highest in free energy of the top and the two sides, with no tunnelling, diffusion or count of equivalent paths. Where two fragments meet, a constant is per site, and is to be multiplied by both coverages. The adsorbate's atoms vibrate harmonically on a rigid slab, with imaginary modes and those under 50 cm⁻¹ raised to that, which understates the entropy of what is loosely bound.", "°C": [200, 300, 400], "forward": {"rev-vdW-DF2_zero_point_change_to_the_top_eV": -0.01, "rev-vdW-DF2_prefactor_over_the_top_at_300_°C_per_s": "4.4e+12", "log10_rate_constant_per_s": {"rev-vdW-DF2": [11.5, 11.8, 11.9], "r²SCAN+rVV10": [13.0, 13.1, 13.1], "optB88-vdW": [12.0, 12.1, 12.2], "RPBE": [13.0, 13.1, 13.1], "range": [1.5, 1.3, 1.2], "range_without_RPBE": [1.5, 1.3, 1.2]}}, "backward": {"rev-vdW-DF2_zero_point_change_to_the_top_eV": 0.0, "rev-vdW-DF2_prefactor_over_the_top_at_300_°C_per_s": "2.1e+12", "log10_rate_constant_per_s": {"rev-vdW-DF2": [-1.6, 0.8, 2.5], "r²SCAN+rVV10": [-1.5, 1.1, 2.9], "optB88-vdW": [-1.1, 1.2, 2.9], "RPBE": [2.1, 4.0, 5.4], "range": [3.7, 3.2, 2.9], "range_without_RPBE": [0.5, 0.4, 0.4]}}}, "in_rev-vdW-DF2": {"apart": {"Mo(NH2)I4*": "Mo to 3 Mo and 1 N; I to 3 Mo; I to 2 Mo; I to 4 Mo; N to 1 Mo", "Mo(NH2)I3*": "Mo to 3 Mo and 1 N; I to 1 Mo; I to 2 Mo (×2); N to 1 Mo", "I*": "I to 4 Mo"}, "along_the_path": {"top": {"eV_against_the_top_on_the_structures_mesh": 0.0, "parting_Mo1–I5_Å": 3.16, "bonded": "Mo to 4 Mo; I to 2 Mo; I to 1 Mo; I to 3 Mo; N to 1 Mo"}, "after": {"eV_against_the_top_on_the_structures_mesh": -0.24, "parting_Mo1–I5_Å": 4.08, "bonded": "Mo to 4 Mo; I to 1 Mo (×2); I to 4 Mo; N to 1 Mo"}}, "at_the_top": {"bonds_to_the_slab_Å": {"Mo1–Mo(s)": [2.75, 2.92, 2.94, 3.13], "I2–Mo(s)": [2.75, 3.4], "I3–Mo(s)": [2.75], "I5–Mo(s)": [2.77, 3.15, 3.15], "N6–Mo(s)": [2.13]}, "own_bonds_Å": {"Mo1–I2": 2.9, "Mo1–I3": 2.89, "Mo1–I4": 2.81, "Mo1–I5": 3.16, "Mo1–N6": 2.12, "N6–H7": 1.03, "N6–H8": 1.03}, "bader_charge_e": -1.13, "bader_charges_e": {"Mo1": 0.81, "I2": -0.35, "I3": -0.36, "I4": -0.46, "I5": -0.37, "N6": -1.14, "H7": 0.36, "H8": 0.36}, "work_function_eV": {"clean": 4.15, "with_it": 4.91}, "d_band_centre_of_the_bonded_atoms_when_clean_eV": -0.31, "moment_of_the_cell_μB": 0.18, "largest_move_of_a_slab_atom_Å": 0.29, "wavenumbers_cm-1": "17 21 37 42 49 52 61 75 96 115 123 127 133 156 191 210 440 475 626 779 808 1496 3318 3393", "structure_Å": "Mo1 0.00 0.00 1.82; I2 -2.09 1.94 2.34; I3 1.99 -2.02 2.37; I4 -0.12 -0.09 4.62; I5 -2.22 -2.24 2.01; N6 1.50 1.50 1.92; H7 2.34 1.18 2.42; H8 1.17 2.35 2.38; Mo(s) -1.20 -1.21 -0.34; Mo(s) 1.71 1.68 -0.19; Mo(s) -1.15 1.73 -0.23; Mo(s) 1.74 -1.18 -0.24; Mo(s) -4.20 1.76 -0.33; Mo(s) -1.33 -4.23 -0.26; Mo(s) -4.22 -1.35 -0.25"}}, "notes": ["In r²SCAN+rVV10, RPBE the top lies below the reactants or the products, so the barrier is only the rise to the higher of those."], "doubts": ["Some of these results are doubtful; see the notes after them."], "notes_on_the_results": {"doubts": ["Mo(NH2)I3* had the program's warning on its electronic state: density in vacuum.", "The top has a moment in r²SCAN+rVV10 that differs from rev-vdW-DF2's by over 2 μB, so that energy may include the slab's own magnetism."]}, "run_times": ["a search for a fragment's poses with the learned potential PET-MAD (116 atoms): 1,170 s on 16 vCPUs (AMD EPYC).", "a search for a step's saddles with the learned potential PET-MAD (116 atoms): 858 s on 16 vCPUs (AMD EPYC).", "rev-vdW-DF2 search for a saddle and its ends in our DFT code, with the learned potential PET-MAD choosing the steps, 2 runs (116 atoms): 1,752 to 4,991 s each on 16 vCPUs (AMD EPYC, Intel Xeon).", "rev-vdW-DF2 relaxation of a slab in our DFT code (108 atoms): 56 s on 16 vCPUs (AMD EPYC).", "rev-vdW-DF2 single point on a slab in our DFT code, with a search for lower electronic states, 2 runs (108 atoms): 31 to 1,487 s each on 16 vCPUs (AMD EPYC, Intel Xeon).", "r²SCAN+rVV10 single point on a slab in our DFT code, with a search for lower electronic states (108 atoms): 227 s on 16 vCPUs (AMD EPYC).", "optB88-vdW single point on a slab in our DFT code, with a search for lower electronic states (108 atoms): 95 s on 16 vCPUs (Intel Xeon).", "RPBE single point on a slab in our DFT code, with a search for lower electronic states (108 atoms): 122 s on 16 vCPUs (Intel Xeon).", "searches for saddles and their ends with a learned potential, and not DFT (116 atoms): 35 s on one shared H100.", "rev-vdW-DF2 single point on a slab in our DFT code, with a search for lower electronic states (116 atoms): 618 s on 32 vCPUs (AMD EPYC).", "r²SCAN+rVV10 single point on a slab in our DFT code, with a search for lower electronic states (116 atoms): 1,799 s on 32 vCPUs (AMD EPYC).", "optB88-vdW single point on a slab in our DFT code, with a search for lower electronic states (116 atoms): 337 s on 32 vCPUs (AMD EPYC).", "RPBE single point on a slab in our DFT code, with a search for lower electronic states (116 atoms): 292 s on 32 vCPUs (AMD EPYC).", "rev-vdW-DF2 force constants of an adsorbate by finite differences in our DFT code, 2 runs (116 atoms): 1,720 to 2,591 s each on 16 vCPUs (Intel Xeon)."]}